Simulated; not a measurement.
{"material": "amorphous Ti₀.₈Ga₀.₂O₁.₉ on GaN", "family": "amorphous insulators on GaN and silicon carbide", "design": {"channel": "GaN", "host": "Ti", "guest": "Ga", "share": 0.2, "nitrogen": 0}, "what": "one cell of amorphous Ti₀.₈Ga₀.₂O₁.₉", "formula": "Ga8Ti32O76", "method": "Quenched from the melt with the learned potential PET-MAD, which also gave the vibrations, and relaxed with its cell in r²SCAN (our DFT code). The gap with vibrations is from one snapshot, so its difference from the gap at rest is noisy. A gap is at Γ. It passes over one filled level for every 20 anions, and up to as many empty ones that are spread over fewer than ten atoms. The number of empty levels that are passed over is 1 in r²SCAN, 0 in HSE06, and in dielectric-dependent PBE0 0 at rest and 0 in the snapshot. So those four gaps may not all end on the same level. With no empty level passed over in each, and the same filled ones, the gaps would be 3.40, 4.61, 5.24 and 4.69 eV. Our DFT code is version 0.2.0, and VASP is version 6.6.1, in our patched build r10. PET-MAD gives forces in two ways, as the gradient of its energy and by a quicker direct prediction, which needn't agree with it. This cell was quenched with the gradient, and the glasses in the method's own check against measurements with the direct forces. The optical permittivity is from r²SCAN in VASP.", "check_against_measurements": {"summary": "Barriers for holes were compared with 18 photoemission values from three groups, mostly of simple oxides on GaN. A change of insulator within one group's values was 0.63 eV off, against 1.03 eV for predicting no change, but among the metal oxides alone it was hardly better than predicting no change. Barriers for electrons failed the same check (1.6 eV off, no better than no change), and oxynitrides, the interface's own dipole and the other properties are unchecked.", "properties": {"barrier for holes": {"bar": "missed, with an error in a change of 0.63 eV, where 0.5 was allowed and predicting no change gives 1.03", "least_change_taken_as_resolved": "0.65 eV"}}, "failed": {"barrier for electrons": "an error in a change of 1.63 eV, against a bar of 0.50 and 1.60 for predicting no change"}}, "known_limit": "Against 12 measured cases on GaN and SiC, ten of this method's conduction edges were within about 0.8 eV, as often high as low. MgO's was about 3 eV too low, and that of an oxide of Al and Ti 1.5 eV too high. So a change in the barrier for electrons between insulators was no better than predicting none.", "caveats": ["By our own rule, a cell is partly crystallised if its cations' strongest Bragg peak is over half a perfect crystal's. Glassy ones have 0.15 to 0.4 of it, and some lie between.", "The hybrid's gaps of these glasses can miss those of real films by about 2 eV either way. Silica's is 9.9 eV against a measured 8.9 (Afanas'ev and Stesmans, 2000), and MgO's barriers on GaN are 2.3 eV for holes and 0.1 for electrons, against a measured 1.2 and 2.8 (Supardan and colleagues, 2019)."], "quench_ps": 14.7, "partly_crystallised": false, "density_g_cm3": 3.472, "optical_permittivity_zz": 4.246, "gap_ev": {"r2scan": 3.49, "hse06": 4.614, "dielectric_dependent_pbe0": 5.238, "dielectric_dependent_pbe0_with_vibrations": 4.689}, "cations": {"Ga": {"anions_around": 4.125, "median_bond_angstrom": 1.853}, "Ti": {"anions_around": 5.281, "median_bond_angstrom": 1.911}}, "largest_force_left_ev_angstrom": 0.064, "structure_from_learned_potential": {"lattice_angstrom": [[11.665, 0.0, 0.0], [0.0, 11.665, 0.0], [0.0, 0.0, 11.665]], "sites_fractional": [["Ga", 0.1745, 0.8793, 0.3479], ["O", 0.4227, 0.1998, 0.5942], ["O", 0.0913, 0.7478, 0.3831], ["O", 0.267, 0.1138, 0.2246], ["O", 0.5732, 0.7328, 0.1178], ["O", 0.6192, 0.8207, 0.7976], ["Ti", 0.8518, 0.3413, 0.5735], ["Ga", 0.4822, 0.7577, 0.7446], ["O", 0.1817, 0.9536, 0.4855], ["Ti", 0.1213, 0.0828, 0.1407], ["O", 0.7177, 0.1622, 0.0557], ["O", 0.7745, 0.089, 0.2775], ["Ti", 0.5128, 0.3682, 0.9252], ["Ti", 0.1176, 0.8719, 0.9031], ["O", 0.9641, 0.1061, 0.15], ["O", 0.6292, 0.1905, 0.4426], ["O", 0.7253, 0.5636, 0.2547], ["Ti", 0.2175, 0.6572, 0.4383], ["O", 0.8178, 0.5088, 0.5706], ["O", 0.2319, 0.1903, 0.8202], ["Ti", 0.9153, 0.019, 0.2815], ["Ga", 0.6106, 0.787, 0.966], ["O", 0.5033, 0.8914, 0.551], ["O", 0.2497, 0.5783, 0.8234], ["Ga", 0.1529, 0.387, 0.5377], ["Ti", 0.301, 0.5446, 0.1873], ["O", 0.9852, 0.1032, 0.3865], ["O", 0.0127, 0.444, 0.1213], ["O", 0.7839, 0.9436, 0.6819], ["O", 0.1723, 0.5827, 0.2547], ["O", 0.1229, 0.5442, 0.5045], ["O", 0.9383, 0.7346, 0.5862], ["O", 0.4313, 0.4973, 0.6645], ["O", 0.3453, 0.8331, 0.7382], ["Ti", 0.4893, 0.2382, 0.453], ["Ti", 0.6642, 0.9755, 0.7932], ["O", 0.4333, 0.0607, 0.4204], ["O", 0.8714, 0.3156, 0.9875], ["O", 0.9694, 0.1569, 0.8033], ["Ti", 0.245, 0.2699, 0.2794], ["Ti", 0.6922, 0.0262, 0.1162], ["O", 0.0114, 0.5515, 0.7121], ["Ti", 0.3274, 0.6542, 0.9571], ["O", 0.471, 0.2903, 0.0539], ["O", 0.2406, 0.3662, 0.6691], ["O", 0.2296, 0.7724, 0.9613], ["Ti", 0.8789, 0.0796, 0.6911], ["Ga", 0.9489, 0.7325, 0.3237], ["O", 0.3066, 0.0274, 0.6499], ["O", 0.102, 0.254, 0.2231], ["Ga", 0.0978, 0.6278, 0.8142], ["Ti", 0.58, 0.769, 0.4881], ["Ti", 0.4773, 0.5361, 0.5172], ["Ti", 0.804, 0.2608, 0.8518], ["O", 0.7586, 0.1119, 0.8096], ["Ti", 0.8652, 0.8606, 0.5485], ["O", 0.4272, 0.2381, 0.2962], ["O", 0.1447, 0.182, 0.5874], ["Ti", 0.4834, 0.3516, 0.1933], ["Ti", 0.0705, 0.5814, 0.1005], ["Ti", 0.9645, 0.5763, 0.5713], ["O", 0.1353, 0.9823, 0.7908], ["Ti", 0.7582, 0.5257, 0.4091], ["O", 0.7583, 0.7239, 0.992], ["O", 0.3569, 0.5747, 0.4269], ["O", 0.3111, 0.3833, 0.1926], ["O", 0.8439, 0.1795, 0.5821], ["O", 0.8231, 0.3472, 0.7309], ["O", 0.2985, 0.7792, 0.3291], ["O", 0.9607, 0.7035, 0.1669], ["O", 0.5096, 0.6827, 0.609], ["O", 0.4825, 0.5135, 0.2133], ["O", 0.5062, 0.3923, 0.4644], ["O", 0.8179, 0.913, 0.1437], ["O", 0.5635, 0.0567, 0.1969], ["O", 0.6458, 0.9494, 0.9746], ["Ti", 0.2208, 0.8671, 0.6636], ["O", 0.9724, 0.9847, 0.5983], ["O", 0.086, 0.2134, 0.011], ["Ti", 0.73, 0.3192, 0.0798], ["Ti", 0.616, 0.5826, 0.1518], ["O", 0.5345, 0.7794, 0.3392], ["O", 0.7805, 0.3628, 0.42], ["O", 0.1498, 0.009, 0.0024], ["O", 0.6658, 0.314, 0.9032], ["O", 0.0315, 0.625, 0.9584], ["O", 0.233, 0.3198, 0.4217], ["O", 0.3647, 0.6789, 0.121], ["O", 0.3891, 0.9277, 0.1896], ["O", 0.8414, 0.3027, 0.1975], ["O", 0.4269, 0.3142, 0.8105], ["O", 0.1162, 0.7788, 0.7646], ["O", 0.9, 0.8766, 0.3805], ["O", 0.4263, 0.4988, 0.918], ["Ti", 0.981, 0.2896, 0.1161], ["Ti", 0.4254, 0.7872, 0.2289], ["O", 0.548, 0.0371, 0.7209], ["O", 0.9963, 0.3734, 0.5498], ["O", 0.9708, 0.862, 0.9521], ["O", 0.6214, 0.5923, 0.4568], ["Ti", 0.4239, 0.0631, 0.266], ["O", 0.4673, 0.718, 0.9038], ["Ti", 0.4494, 0.0287, 0.592], ["Ti", 0.3425, 0.4478, 0.7719], ["Ti", 0.2727, 0.1962, 0.6709], ["Ga", 0.0764, 0.0665, 0.507], ["O", 0.2247, 0.5427, 0.0484], ["O", 0.7256, 0.8066, 0.5089], ["O", 0.6401, 0.4617, 0.0528], ["O", 0.6326, 0.3095, 0.2239], ["Ga", 0.7347, 0.2364, 0.3275], ["O", 0.2367, 0.7455, 0.5621], ["O", 0.0916, 0.9538, 0.2352], ["Ti", 0.876, 0.7943, 0.0566], ["Ti", 0.108, 0.1244, 0.8796], ["O", 0.895, 0.6057, 0.3983]]}, "structure_after_r2scan": {"lattice_angstrom": [[11.786, 0.359, -0.186], [0.359, 11.851, -0.258], [-0.186, -0.258, 11.338]], "sites_fractional": [["Ga", 0.1561, 0.8767, 0.3541], ["O", 0.4188, 0.1999, 0.5962], ["O", 0.082, 0.7484, 0.3855], ["O", 0.2623, 0.1163, 0.2267], ["O", 0.6084, 0.7102, 0.0879], ["O", 0.6184, 0.8229, 0.7871], ["Ti", 0.8568, 0.348, 0.5836], ["Ga", 0.4808, 0.7665, 0.735], ["O", 0.173, 0.9466, 0.5005], ["Ti", 0.1181, 0.087, 0.1444], ["O", 0.7167, 0.1595, 0.0587], ["O", 0.7739, 0.0919, 0.2796], ["Ti", 0.5142, 0.3658, 0.926], ["Ti", 0.1299, 0.8782, 0.9052], ["O", 0.9626, 0.1125, 0.1542], ["O", 0.6245, 0.1885, 0.4555], ["O", 0.7259, 0.5516, 0.2518], ["Ti", 0.2061, 0.6498, 0.4364], ["O", 0.8211, 0.5146, 0.5752], ["O", 0.2305, 0.1913, 0.8297], ["Ti", 0.9175, 0.0198, 0.2751], ["Ga", 0.6316, 0.7842, 0.951], ["O", 0.5029, 0.883, 0.5576], ["O", 0.255, 0.5873, 0.822], ["Ga", 0.1503, 0.3888, 0.5418], ["Ti", 0.3052, 0.5442, 0.19], ["O", 0.9821, 0.0975, 0.3936], ["O", 0.0164, 0.449, 0.1092], ["O", 0.7761, 0.9453, 0.6715], ["O", 0.17, 0.589, 0.2529], ["O", 0.1201, 0.5408, 0.5003], ["O", 0.9367, 0.7362, 0.5887], ["O", 0.4181, 0.4923, 0.6459], ["O", 0.3427, 0.8417, 0.7375], ["Ti", 0.4827, 0.2367, 0.4578], ["Ti", 0.6663, 0.9771, 0.7936], ["O", 0.4398, 0.0546, 0.4185], ["O", 0.8667, 0.3091, 0.9906], ["O", 0.9646, 0.1552, 0.8046], ["Ti", 0.2443, 0.2722, 0.2831], ["Ti", 0.6975, 0.0257, 0.1156], ["O", 0.0189, 0.5577, 0.7152], ["Ti", 0.3447, 0.6592, 0.9523], ["O", 0.471, 0.2953, 0.0549], ["O", 0.2338, 0.3682, 0.6801], ["O", 0.2407, 0.7778, 0.9668], ["Ti", 0.8715, 0.078, 0.6907], ["Ga", 0.9377, 0.7275, 0.3265], ["O", 0.3126, 0.0351, 0.6511], ["O", 0.097, 0.2636, 0.2383], ["Ga", 0.1029, 0.6406, 0.8164], ["Ti", 0.5792, 0.7578, 0.4861], ["Ti", 0.4708, 0.5332, 0.5036], ["Ti", 0.8047, 0.2604, 0.8484], ["O", 0.7587, 0.1085, 0.8119], ["Ti", 0.8566, 0.8583, 0.5449], ["O", 0.4253, 0.2277, 0.2935], ["O", 0.14, 0.1815, 0.5969], ["Ti", 0.4807, 0.3463, 0.2052], ["Ti", 0.0748, 0.583, 0.1023], ["Ti", 0.9617, 0.5786, 0.5719], ["O", 0.1406, 0.9851, 0.7856], ["Ti", 0.7579, 0.5218, 0.4083], ["O", 0.7891, 0.7463, 0.9558], ["O", 0.3517, 0.5756, 0.4051], ["O", 0.3075, 0.3866, 0.2054], ["O", 0.8439, 0.1876, 0.589], ["O", 0.8252, 0.3616, 0.742], ["O", 0.2856, 0.7835, 0.3329], ["O", 0.9601, 0.6999, 0.1678], ["O", 0.5036, 0.6759, 0.6015], ["O", 0.4803, 0.5037, 0.2132], ["O", 0.4969, 0.3885, 0.4416], ["O", 0.831, 0.9169, 0.1384], ["O", 0.564, 0.0475, 0.1929], ["O", 0.6521, 0.9487, 0.9704], ["Ti", 0.2152, 0.869, 0.6611], ["O", 0.9663, 0.9796, 0.6009], ["O", 0.083, 0.2113, 0.0196], ["Ti", 0.7298, 0.3125, 0.0874], ["Ti", 0.6089, 0.5746, 0.1506], ["O", 0.5307, 0.7635, 0.3308], ["O", 0.775, 0.3601, 0.43], ["O", 0.1609, 0.0157, 0.003], ["O", 0.6616, 0.3041, 0.8964], ["O", 0.0363, 0.6512, 0.9628], ["O", 0.2435, 0.3131, 0.435], ["O", 0.3825, 0.6721, 0.1242], ["O", 0.3846, 0.9252, 0.1864], ["O", 0.8443, 0.3138, 0.2039], ["O", 0.423, 0.3162, 0.8076], ["O", 0.1187, 0.7846, 0.7626], ["O", 0.8911, 0.8757, 0.3803], ["O", 0.4339, 0.5034, 0.9151], ["Ti", 0.9799, 0.301, 0.123], ["Ti", 0.4045, 0.7877, 0.2388], ["O", 0.5473, 0.0434, 0.7261], ["O", 0.9975, 0.3751, 0.5504], ["O", 0.9865, 0.8806, 0.9528], ["O", 0.6168, 0.5812, 0.4517], ["Ti", 0.4259, 0.0584, 0.2601], ["O", 0.4706, 0.7196, 0.8929], ["Ti", 0.4501, 0.0283, 0.5913], ["Ti", 0.3436, 0.4524, 0.7666], ["Ti", 0.2712, 0.1972, 0.6778], ["Ga", 0.0677, 0.0657, 0.5233], ["O", 0.2301, 0.5464, 0.0484], ["O", 0.7239, 0.7894, 0.5015], ["O", 0.6408, 0.4517, 0.0514], ["O", 0.6329, 0.3042, 0.231], ["Ga", 0.7262, 0.2315, 0.3449], ["O", 0.2339, 0.7373, 0.5634], ["O", 0.088, 0.9541, 0.2333], ["Ti", 0.8997, 0.7967, 0.0423], ["Ti", 0.1101, 0.1251, 0.8794], ["O", 0.8925, 0.6024, 0.3982]]}, "run_times": ["r²SCAN and HSE06 on the channel's crystal in our DFT code (4 atoms): 11 s on 16 vCPUs (Intel Xeon).", "melt and quench of the insulator on the channel with PET-MAD, 10 runs (293 atoms): 1,425 to 4,630 s each on 16 vCPUs (AMD EPYC).", "r²SCAN relaxation of the stack in our DFT code, 10 runs (383 atoms): 348 to 1,400 s each on 16 vCPUs (AMD EPYC, Intel Xeon).", "melt, quench and vibrations of the glass with PET-MAD, on its energy's gradient, 6 runs (116 atoms): 4,272 to 4,612 s each on 4 vCPUs (AMD EPYC).", "r²SCAN relaxation of the glass in our DFT code, 6 runs (116 atoms): 158 to 660 s each on 16 vCPUs (AMD EPYC).", "levels of the glass in our DFT code, once with HSE06 and twice with dielectric-dependent PBE0, 6 runs (116 atoms): 365 to 1,112 s each on 16 vCPUs (AMD EPYC, Intel Xeon)."]}